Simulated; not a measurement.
{"material": "amorphous Si₅₂Al₃₄La₁₄ oxynitride with 10% N", "family": "silicate glasses and oxynitrides", "design": {"base": "Si", "second": "La", "second_percent": 14, "third": "Al", "third_percent": 34, "fourth": null, "fourth_percent": 0, "nitrogen": 10}, "nominal_atomic_percent": {"Al": 12.7, "La": 5.23, "N": 6.26, "O": 56.37, "Si": 19.43}, "method": "One cell of this glass, which learned potentials quenched from the melt and DFT then relaxed. One cell's values scatter about the glass's. Springs kept the hot anions from pairing. So fast a quench leaves more disorder than a real glass has, and the composition may really crystallise or unmix. VASP then calculated the cells in r²SCAN+rVV10 at one k-point, without spin. A cell counts as relaxed if no force is over 0.15 eV/Å. A learned potential proposes how the ions follow a strain or a field, and directions in which it slides are pinned. That can leave one cell's modulus a fifth too high. The moduli are Voigt's averages, an upper bound. Neighbours are counted within 1.32 times the cation's usual distance to its three nearest anions, and their means are over the cations. The mean bond length averages each kind of bond's median. The formation energy is from the elements' crystals and molecules, whose runs had their own cutoff and k-meshes, with no correction. The electrons' responses are plain r²SCAN's. The spectrum is of independent electrons on a finer mesh, with the empty bands raised by HSE06's shift. Tauc's line is fitted where α is 30,000 to 200,000 per cm, and no gap is given where it ends well below the cells' lowest transitions. The index is at 633 nm, from ε∞ in a finite field, with that spectrum's dispersion.", "check_against_measurements": {"summary": "Against measurements on dense films and bulk glasses of oxides and oxynitrides, this method's mean error, and its root-mean-square error in a change, were: density 1% low and 5% (45 cases); Young's modulus 18% low and 21% (29 cases); index 1% high and 3% (34 cases); dielectric constant κ 3% low and 37% (76 cases); Tauc gap 13% low and 23% (31 cases, and 1 with no value). Over amorphous materials of all sorts, they were 1% high and 2% for 50 bond lengths, and 1% high and 13% for 53 coordination numbers. No formation energy or thermal conductivity was compared.", "properties": {"density": {"bar": "met", "least_change_taken_as_resolved": "12%"}, "Young's modulus": {"bar": "missed, with an error in a change of 21% (23% among films), against a bar of 11% and 64% for predicting no change", "least_change_taken_as_resolved": "26%"}, "refractive index": {"bar": "missed, with an error in a change of 4.1% among films, against a bar of 3.5% and 19% for predicting no change", "least_change_taken_as_resolved": "7%"}, "dielectric constant κ": {"bar": "missed, with an error in a change of 37% (45% among films), against a bar of 15% and 90% for predicting no change", "least_change_taken_as_resolved": "57%"}, "Tauc gap": {"bar": "missed, with an error in a change of 23%, against a bar of 9% and 39% for predicting no change", "least_change_taken_as_resolved": "26%"}, "mean bond length": {"bar": "missed, with an error in a change of 2.7% among films, against a bar of 2% and 22% for predicting no change", "least_change_taken_as_resolved": "4%"}, "mean coordination number": {"bar": "missed, with an error in a change of 13% (15% among films), against a bar of 10% and 69% for predicting no change", "least_change_taken_as_resolved": "17%"}}}, "atoms_in_the_cell": {"Al": 13, "La": 5, "N": 6, "O": 56, "Si": 19}, "density_g_per_cm3": 3.335, "youngs_modulus_gpa": 92.561, "mean_coordination": 4.486, "mean_bond_length_angstrom": 1.892, "formation_energy_ev_per_atom": -2.94, "static_dielectric_constant": 8.088, "refractive_index": 1.687, "tauc_gap_ev": 5.97, "bulk_modulus_gpa": 81.038, "shear_modulus_gpa": 35.338, "electronic_dielectric_constant": 2.803, "hse06_gap_between_levels_at_gamma_ev": 5.255, "failures": [], "structure_from_the_learned_potential": {"cubic_cell_side_angstrom": 10.849, "positions_angstrom": {"Al": [[2.26, 1.569, 3.036], [9.726, 2.62, 7.574], [10.731, 10.668, 9.528], [9.004, 10.265, 1.084], [2.534, 10.156, 10.002], [6.954, 6.267, 3.016], [6.176, 6.972, 0.055], [2.214, 4.052, 1.357], [3.553, 7.971, 4.724], [4.098, 2.575, 8.699], [1.288, 2.016, 5.739], [2.8, 10.616, 6.092], [9.124, 7.964, 9.806]], "La": [[0.736, 9.303, 4.031], [1.639, 7.704, 7.937], [7.291, 4.302, 9.994], [6.876, 0.766, 6.3], [5.752, 3.179, 2.573]], "N": [[0.804, 0.241, 5.952], [5.179, 5.938, 9.511], [3.279, 4.138, 8.337], [5.445, 10.106, 3.037], [5.188, 1.693, 4.737], [9.685, 1.147, 1.35]], "O": [[4.483, 10.366, 6.758], [8.199, 7.549, 6.173], [5.18, 2.376, 7.278], [10.219, 7.212, 0.059], [3.535, 0.931, 9.426], [6.819, 5.777, 1.256], [4.957, 0.058, 0.52], [7.593, 7.198, 9.888], [2.889, 1.661, 6.503], [7.123, 7.98, 3.153], [7.651, 2.008, 3.257], [9.412, 9.749, 10.219], [3.36, 4.243, 0.063], [9.18, 1.518, 6.262], [3.059, 6.338, 4.376], [8.689, 3.405, 8.599], [9.914, 7.764, 8.245], [7.674, 5.515, 4.51], [1.184, 9.774, 8.834], [9.244, 9.872, 6.925], [0.247, 3.279, 6.574], [3.054, 0.165, 4.345], [7.192, 9.941, 5.038], [3.457, 6.643, 1.756], [0.123, 4.972, 4.349], [2.602, 9.082, 0.554], [1.577, 2.594, 4.203], [9.472, 5.276, 6.481], [1.119, 0.273, 2.532], [2.4, 6.4, 9.56], [5.889, 10.612, 8.858], [1.005, 0.438, 10.732], [7.331, 10.282, 1.096], [1.539, 5.441, 6.568], [2.521, 8.834, 5.879], [3.352, 4.181, 2.694], [9.604, 3.623, 2.536], [1.026, 7.659, 2.111], [5.366, 5.497, 3.349], [2.926, 8.717, 3.208], [6.748, 5.693, 7.143], [7.606, 2.967, 0.94], [1.534, 2.407, 1.475], [5.518, 2.318, 9.854], [5.496, 8.375, 0.785], [4.046, 6.304, 7.022], [9.649, 6.339, 2.535], [5.228, 8.157, 4.944], [3.614, 9.143, 8.942], [10.369, 1.035, 8.287], [9.776, 8.998, 2.062], [0.839, 4.998, 1.733], [3.735, 3.964, 5.673], [10.794, 8.0, 5.838], [5.737, 8.14, 7.799], [3.939, 1.492, 2.458]], "Si": [[3.141, 4.924, 6.844], [4.898, 9.498, 8.067], [5.494, 6.527, 7.886], [5.129, 0.741, 9.957], [3.519, 5.263, 9.662], [3.776, 5.691, 3.095], [5.842, 9.818, 1.383], [10.494, 4.931, 2.783], [8.66, 2.375, 2.055], [10.205, 0.309, 6.745], [7.976, 5.949, 6.013], [2.602, 8.042, 1.755], [4.268, 2.44, 5.929], [6.306, 8.995, 4.093], [10.329, 7.516, 1.605], [0.518, 1.131, 1.28], [4.521, 0.523, 3.654], [0.112, 4.845, 5.926], [9.513, 8.248, 6.75]]}}, "structure_relaxed_by_dft": {"cubic_cell_side_angstrom": 10.841, "positions_angstrom": {"Al": [[2.26, 1.568, 3.034], [9.752, 2.639, 7.61], [10.725, 10.655, 9.519], [9.001, 10.255, 1.072], [2.53, 10.147, 9.988], [6.946, 6.257, 3.011], [6.16, 6.964, 0.052], [2.224, 4.041, 1.348], [3.546, 7.967, 4.729], [4.092, 2.578, 8.696], [1.28, 2.018, 5.725], [2.797, 10.611, 6.091], [9.105, 7.955, 9.789]], "La": [[0.717, 9.302, 4.017], [1.633, 7.688, 7.922], [7.31, 4.313, 10.01], [6.882, 0.782, 6.247], [5.755, 3.175, 2.601]], "N": [[0.79, 0.244, 5.94], [5.175, 5.943, 9.504], [3.277, 4.141, 8.325], [5.445, 10.095, 3.037], [5.171, 1.692, 4.728], [9.676, 1.145, 1.345]], "O": [[4.493, 10.363, 6.736], [8.179, 7.545, 6.165], [5.179, 2.375, 7.27], [10.193, 7.207, 0.056], [3.528, 0.931, 9.417], [6.804, 5.77, 1.257], [4.953, 0.056, 0.519], [7.577, 7.183, 9.881], [2.877, 1.657, 6.498], [7.125, 7.967, 3.143], [7.669, 1.983, 3.294], [9.398, 9.739, 10.202], [3.373, 4.232, 0.06], [9.166, 1.551, 6.298], [3.055, 6.329, 4.387], [8.764, 3.463, 8.656], [9.895, 7.749, 8.235], [7.66, 5.496, 4.501], [1.181, 9.763, 8.817], [9.226, 9.877, 6.932], [0.259, 3.282, 6.578], [3.042, 0.176, 4.338], [7.22, 9.919, 5.028], [3.456, 6.633, 1.761], [0.124, 4.976, 4.343], [2.607, 9.083, 0.554], [1.558, 2.598, 4.187], [9.461, 5.271, 6.471], [1.12, 0.276, 2.529], [2.393, 6.395, 9.558], [5.893, 10.601, 8.857], [1.01, 0.423, 10.725], [7.331, 10.273, 1.105], [1.537, 5.447, 6.561], [2.521, 8.837, 5.88], [3.342, 4.171, 2.7], [9.598, 3.615, 2.531], [1.027, 7.652, 2.104], [5.358, 5.488, 3.35], [2.918, 8.706, 3.213], [6.741, 5.68, 7.14], [7.578, 2.948, 0.973], [1.538, 2.403, 1.459], [5.518, 2.322, 9.845], [5.486, 8.364, 0.788], [4.044, 6.312, 7.016], [9.641, 6.326, 2.528], [5.224, 8.15, 4.937], [3.614, 9.14, 8.925], [10.373, 1.042, 8.296], [9.771, 8.994, 2.058], [0.845, 4.986, 1.722], [3.73, 3.962, 5.661], [10.773, 8.008, 5.822], [5.75, 8.137, 7.789], [3.94, 1.497, 2.445]], "Si": [[3.141, 4.929, 6.832], [4.905, 9.495, 8.05], [5.493, 6.525, 7.885], [5.126, 0.742, 9.95], [3.519, 5.261, 9.651], [3.766, 5.682, 3.102], [5.837, 9.807, 1.385], [10.493, 4.92, 2.779], [8.658, 2.355, 2.071], [10.191, 0.319, 6.747], [7.965, 5.941, 6.006], [2.603, 8.038, 1.752], [4.257, 2.436, 5.925], [6.312, 8.982, 4.089], [10.323, 7.507, 1.603], [0.519, 1.13, 1.274], [4.511, 0.519, 3.647], [0.113, 4.843, 5.921], [9.494, 8.25, 6.744]]}}, "run_times": ["melt and quench on the learned potential PET-MAD-S 1.6 (with VASP's single points, to correct its pressure), 6 runs (99 atoms): 4,453 to 6,354 s each on 4 vCPUs (Intel Xeon).", "r²SCAN+rVV10 relaxation in VASP, 6 runs (99 atoms): 245 to 459 s each on 16 vCPUs (AMD EPYC, Intel Xeon).", "r²SCAN response to a field in VASP, 4 runs (99 atoms): 1,631 to 2,828 s each on 16 vCPUs (AMD EPYC, Intel Xeon).", "a step, with no result: 2,841 s on 16 vCPUs (AMD EPYC).", "r²SCAN+rVV10 force constants in VASP, 4 runs (99 atoms): 512 to 738 s each on 16 vCPUs (AMD EPYC, Intel Xeon).", "r²SCAN+rVV10 elastic constants in VASP, 6 runs (99 atoms): 808 to 1,392 s each on 16 vCPUs (AMD EPYC, Intel Xeon).", "HSE06 levels in VASP, 4 runs (99 atoms): 186 to 366 s each on 16 vCPUs (AMD EPYC, Intel Xeon).", "r²SCAN optical spectrum in VASP, 4 runs (99 atoms): 932 to 1,461 s each on 16 vCPUs (AMD EPYC)."]}